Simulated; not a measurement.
{"formula": "SrNiGa", "space_group": "C2/m", "property": "plasma frequency and Fermi velocity", "method": {"name": "r²SCAN", "program": "The DFT code and BoltzTraP2 26.3.1", "known_error": "In our tests on 28 metals, its plasma frequencies missed the measured ones by 13% in the median and were mostly too high, most of all in the magnets Fe and FeSn, at 1.7 and 2.6 times the measured."}, "notes": ["BoltzTraP2 interpolated the bands from 3449 irreducible k-points. The sums over the Fermi surface are at 300 K, without spin–orbit coupling. The plasma frequency is Drude's, unscreened. All electrons are taken to have one mean free path λ, which isn't calculated. Correlations that make electrons heavier are left out."], "caution": "The crystal's structure or ground state is in some doubt; see the notes after the results.", "structure": {"cell": {"a": 11.529, "b": 4.047, "c": 7.258, "beta": 129.92}, "sites": [["Sr", "4i", 0.0676, 0, 0.3019], ["Ni", "4i", 0.3686, 0, 0.3085], ["Ga", "4i", 0.2781, 0, 0.8936]], "relaxed_in": "r²SCAN", "starting_structure": "a calculated one from the Alexandria database"}, "values": {"plasma_frequency_eV": 3.75, "rms_fermi_velocity_1e5_m_per_s": 4.31, "resistivity_times_mean_free_path_1e-16_ohm_m2": 16.2, "lowest_plasma_frequency_eV": 2.61, "highest_plasma_frequency_eV": 4.8, "resistivity_times_mean_free_path_along_best_axis_1e-16_ohm_m2": 10.9, "resistivity_times_mean_free_path_along_worst_axis_1e-16_ohm_m2": 29.9}, "ground_state": {"method": "r²SCAN", "program": "dft", "energy_above_hull_meV_per_atom": 96, "magnetic_order": "none"}, "notes_on_the_results": {"notes": ["The plasma frequency is 4.80 eV along b, 3.53 at 17° from the normal to the bc plane and 2.61 at 17° from c, with a root mean square of 3.75. On their own k-mesh, these sums have 0.63 states per eV and atom at the Fermi level.", "The resistivity times λ is 10.9 × 10⁻¹⁶ Ω m² along b, 16.7 at 22° from the normal to the bc plane and 29.9 at 9° from [10−1], with a harmonic mean of 16.2.", "The remaining notes are on the crystal's structure and ground state.", "Another structure of this formula, one from Alexandria in space group P4/nmm, lies 60 meV per atom below the crystal."]}, "run_times": {"this_property": ["r²SCAN single point with band energies (6 atoms, 360 k-points, bands at 164 k-points): 43 s on 4 vCPUs (Intel Xeon).", "r²SCAN single point with band energies, 7 runs (6 atoms, 360 k-points): from 7 s (bands at 320 k-points) to 30 s (bands at 1,724 k-points) on 16 vCPUs, summing to 2.2 min.", "BoltzTraP2, band interpolation and Boltzmann transport, 3 runs (6 atoms, 4 bands): from 3 s (164 irreducible k-points) to 10 s (1,224 irreducible k-points) on 4 vCPUs (AMD EPYC), summing to 16 s.", "BoltzTraP2, band interpolation and Boltzmann transport (6 atoms, 4 bands, 3,449 irreducible k-points): 31 s on 32 vCPUs (Intel Xeon).", "Together these used 56 vCPU-minutes."]}}